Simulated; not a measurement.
{"formula": "CuCrF6", "space_group": "R-3", "property": "band gap and magnetic moments under pressure", "method": {"name": "r²SCAN+U (U = 1 eV on Cr), from cells of slightly less and more volume with the shape and atoms relaxed, at 0 K", "program": "dft", "known_error": "In our tests of r²SCAN on nine mostly stiff crystals without moments, the gap's dE/d ln V was on average 1.0 eV from the measured one and its dE/dP 7 meV per GPa, though a soft crystal's error per GPa can be many times that, and those tests say nothing of a magnet's slopes."}, "notes": ["The remaining notes are on the crystal's structure and ground state.", "r²SCAN+U can choose the wrong magnetic order, or give one to a crystal that really has none."], "caution": "Some of these results are doubtful; see the notes after them.", "structure": {"cell": {"a": 4.824, "c": 13.17}, "sites": [["Cu", "3a", 0, 0, 0], ["Cr", "3b", 0, 0, 0.5], ["F", "18f", 0.0034, 0.3616, 0.2492]], "relaxed_in": "r²SCAN+U (U = 1 eV on Cr)", "starting_structure": "a calculated one, made by putting other elements into a structure from the Materials Project or the Crystallography Open Database and relaxing it with the learned potential PET-OMat"}, "values": {"gap_slope_with_pressure_meV_per_GPa": 7.4, "gap_slope_with_log_volume_eV": -0.39, "least_direct_gap_slope_with_log_volume_eV": -0.16, "log_moment_slope_with_log_volume": -0.06, "hydrostatic_bulk_modulus_GPa": 52.2}, "ground_state": {"method": "r²SCAN+U", "program": "dft", "energy_above_hull_meV_per_atom": 0, "band_gap_eV": 0.64, "magnetic_order": "ferrimagnetic"}, "notes_on_the_results": {"notes": ["With 2% less and more volume (steps of 0.02 in ln V), and the shape and atoms relaxed, in the same magnetic order, the pressure changes by +1.12 and −0.97 GPa, which is a bulk modulus of 52.2 GPa. Each 1% of volume changes a by 0.49% and c by 0.02%.", "The r²SCAN+U gap changes by +8 meV when squeezed and by −8 meV when stretched, so dE/d ln V is −0.39 eV and dE/dP is 7.4 meV per GPa.", "The least direct gap changes by +4 meV when squeezed and by −3 meV when stretched, so its dE/d ln V is −0.16 eV and its dE/dP is 3.0 meV per GPa.", "The integral of the spin density's size, which is 0.55 μB per atom, changes by +0.12% when squeezed and by −0.13% when stretched, so d ln m/d ln V is −0.06. The net moment doesn't change.", "A slope of under 1 eV in the volume is within the method's error, so even its sign is unsure.", "The remaining notes are on the crystal's structure and ground state.", "The crystal has moments on Cu, which has no U, and in our tests on such compounds the gap in r²SCAN+U was typically a third of HSE06's."]}, "run_times": {"this_property": ["r²SCAN+U relaxation in a fixed cell, 5 runs (8 atoms, 448 k-points, spin-polarised): from 9 s (1 step) to 19 s (4 steps) on 16 vCPUs (AMD EPYC), summing to 73 s.", "r²SCAN+U single point with band energies, 2 runs (8 atoms, 448 k-points, bands at 43 k-points, spin-polarised): 17 s each on 4 vCPUs (AMD EPYC).", "r²SCAN+U single point with band energies (8 atoms, 448 k-points, bands at 43 k-points, spin-polarised): 10 s on 16 vCPUs (AMD EPYC).", "Together these used 24 vCPU-minutes."]}}